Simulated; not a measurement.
{"material": "amorphous SiO₂/largely crystalline HfO₂ with an oxide layer of 75% Sm and 25% Ta", "family": "dipole layers between amorphous silica and largely crystalline hafnia", "design": {"dopant": "Sm", "codopant": "Ta", "share": 25}, "added_cations_1e14_per_cm2": {"Sm": 5.44, "Ta": 1.81}, "method": "Learned potentials made this structure. NEP89 quenched the two films, and PET-MAD relaxed them, and then, with every mass set to 25 u, melted the middle of the stack at 5000 K, held it at 3200 K for 4.5 ps, cooled it to 1400 K in 9 ps and then to 100 K, and relaxed it. r²SCAN in our DFT code at 500 eV (PAW, Γ point, dipole correction) then relaxed it for up to 12 steps, towards 0.12 eV/Å. Atoms tagged 0 stayed where the potentials put them, and those tagged 2 moved as one body. The undoped stacks' and crystalline oxides' values were calculated beforehand in our DFT code, with the same PAW files. A threshold shift is the vacuum step of a blank, which is the same stack with a layer of HfO₂, less this stack's. The learned potential is poor for open 4f shells, so it melted Y in place of Sm, and only the DFT relaxation tells the two apart. There Sm is trivalent, with its 4f electrons held in the core, so their levels are left out of the gap.", "check_against_measurements": "This method missed its check: for six elements, differences between mean shifts were 0.32 V off, where 0.25 was allowed and predicting no change gives 0.44. That supports a large change's direction, and not its size. The other quantities are unchecked. No measured shift was compared for Sm.", "limits": "There is no silicon channel, gate metal or fixed charge, and the layer was put at the interface by hand. The potentials have no explicit long-range electrostatics. PET-MAD's energies favour large dipoles more than r²SCAN's do, so it probably exaggerates differences between layers. The slab's free faces can set its gap. The melt's height is fixed by an assumed volume for each oxide, which the added thickness mostly repeats.", "note": "This is one small glass. Its step scatters from glass to glass by 0.6 to 1.2 V, depending on the layer, so only the mean of many is a prediction. A state's shares are as our DFT code divides it among the atoms, and another division would give other shares.", "caution": "Some of these results are doubtful; see the notes after them.", "zero_of_the_shifts": "The blank only adds HfO₂ to HfO₂, which should shift nothing, yet its vacuum step lies 0.26 ± 0.05 V from that of the stack with no layer, for an unknown cause. So the zero of these shifts is unsure by about that much, and those from the blank were mostly more negative than the measured ones.", "threshold_shift_of_all_cells_V": {"mean": -0.351, "standard_error": 0.07, "cells": 128, "mean_from_the_stack_with_no_layer": -0.087}, "r2SCAN": {"vacuum_step_hafnia_less_silica_eV": -0.653, "slab_gap_eV": 4.12, "highest_filled_state_shares": {"O": 0.94, "Si": 0.0, "Hf": 0.02, "Sm": 0.03, "Ta": 0.0}, "lowest_empty_state_shares": {"O": 0.36, "Si": 0.0, "Hf": 0.15, "Sm": 0.01, "Ta": 0.48}, "threshold_shift_V": 0.199, "largest_force_left_eV_per_angstrom": 0.094, "dopants": {"Sm": {"effective_coordination_number": 5.34, "oxygen_bond_angstrom": 2.322, "share_of_its_oxygens_on_Si": 0.38, "share_of_its_oxygens_on_Hf": 0.46}, "Ta": {"effective_coordination_number": 4.64, "oxygen_bond_angstrom": 1.919, "share_of_its_oxygens_on_Si": 0.22, "share_of_its_oxygens_on_Hf": 0.56}}, "Si_O_Si_bridges": 44, "oxygens_on_one_Si": 8, "O_O_bonds": 0}, "structure_from_the_learned_potentials": {"cell_angstrom": [10.5, 10.5, 30.0], "elements": "O O Si Si Si O O O Si O O Si O O Si O Si O Si Si O O O O O Si O Si O O O O Si O Si Si O O Si O O O O Si O O O O O O Si O O Si O O O O O O Si O Si O Si Si O O O Si Si O O O O O O O Hf O O Hf O Hf O Hf Hf O Hf O Hf Hf O O Hf O O O Hf O O O O O O Hf O O Hf O O Hf O O Hf O Hf O Hf O Hf Hf Hf O Hf O Hf O O O Hf O O O O O O O O O Hf O O Hf Sm O O O O O O O O O Sm O O Ta Sm O O O Sm Sm Sm Ta", "tags": "1110001110011001101110100001111000000010001001111010111100111110101110002211112111212211122112112221222112211121111121111221221112121211221111121111111111111111111111", "positions_angstrom": [[5.387, 10.485, 11.33], [8.986, 2.983, 10.485], [0.984, 6.757, 11.383], [5.177, 0.056, 7.063], [10.236, 8.836, 7.448], [8.065, 0.122, 8.762], [0.685, 5.892, 15.159], [2.211, 10.455, 10.617], [7.62, 2.472, 11.288], [1.141, 4.42, 7.842], [4.697, 5.555, 5.882], [1.99, 5.806, 14.162], [7.113, 3.768, 12.164], [2.021, 5.082, 5.477], [1.091, 3.98, 6.276], [1.698, 8.172, 11.663], [4.917, 9.584, 12.582], [6.965, 6.523, 7.025], [9.143, 10.093, 9.86], [4.75, 4.821, 9.654], [1.308, 6.252, 9.859], [5.476, 10.496, 8.626], [8.171, 6.866, 9.414], [4.266, 1.364, 6.664], [8.49, 2.088, 7.033], [3.159, 6.142, 6.008], [2.283, 10.496, 5.692], [5.361, 0.906, 9.994], [1.447, 5.749, 12.584], [1.291, 2.438, 10.279], [5.198, 6.313, 10.148], [9.384, 10.019, 6.653], [2.674, 8.983, 6.206], [4.204, 9.258, 6.783], [2.622, 1.268, 6.676], [8.585, 3.684, 6.689], [8.774, 4.814, 7.87], [2.877, 6.382, 7.595], [2.396, 1.326, 9.793], [6.706, 0.15, 6.456], [2.934, 7.616, 5.324], [1.292, 8.655, 7.037], [9.973, 0.656, 10.732], [8.154, 0.487, 7.184], [1.854, 2.555, 6.097], [8.466, 9.077, 10.92], [3.198, 4.577, 9.368], [7.85, 1.292, 12.323], [4.909, 3.938, 11.001], [9.471, 7.399, 7.256], [5.567, 4.11, 12.469], [7.084, 4.106, 6.098], [7.246, 7.036, 11.794], [10.342, 2.24, 11.004], [6.55, 2.001, 10.133], [4.768, 8.049, 12.002], [10.009, 3.853, 5.843], [5.543, 4.683, 8.246], [3.347, 9.927, 12.961], [9.868, 6.879, 11.481], [8.496, 7.452, 10.874], [5.392, 5.721, 12.815], [1.996, 9.718, 12.029], [2.164, 1.002, 8.236], [5.67, 6.806, 11.594], [2.068, 5.464, 8.658], [10.431, 2.546, 12.585], [3.951, 1.728, 9.945], [4.894, 3.329, 13.686], [8.352, 6.4, 7.888], [6.032, 5.204, 6.772], [10.206, 9.215, 9.029], [9.368, 3.323, 23.032], [1.862, 10.184, 22.413], [9.652, 0.403, 19.201], [9.78, 3.488, 19.156], [7.135, 0.47, 19.34], [3.098, 6.88, 14.469], [3.305, 8.584, 22.861], [7.581, 4.421, 20.785], [8.439, 3.748, 15.143], [8.49, 9.191, 19.229], [9.947, 8.667, 24.676], [5.755, 3.699, 21.483], [1.893, 1.589, 24.338], [3.074, 1.547, 22.675], [6.452, 0.8, 17.387], [5.011, 5.667, 21.738], [8.399, 9.067, 15.969], [4.122, 3.366, 22.827], [8.68, 1.404, 22.827], [0.686, 0.025, 20.615], [7.68, 7.131, 19.324], [6.804, 4.74, 23.572], [5.935, 10.315, 21.582], [4.534, 0.619, 17.984], [9.759, 7.017, 22.79], [7.206, 7.73, 24.603], [5.93, 6.604, 23.651], [5.277, 9.058, 20.009], [9.873, 10.159, 22.536], [1.498, 3.539, 22.538], [1.974, 8.635, 24.491], [0.15, 1.64, 15.145], [3.066, 1.714, 15.55], [0.62, 6.91, 24.251], [1.716, 6.799, 22.553], [9.958, 1.816, 21.172], [6.031, 7.308, 20.64], [5.68, 2.55, 16.186], [1.886, 5.014, 24.561], [3.45, 1.679, 19.342], [7.502, 2.545, 17.908], [7.66, 0.407, 15.806], [8.442, 2.007, 19.702], [5.206, 6.292, 19.012], [8.713, 5.227, 22.792], [2.058, 9.034, 16.731], [0.897, 3.538, 20.516], [7.334, 7.445, 15.594], [1.257, 6.971, 20.435], [3.017, 5.16, 22.852], [0.505, 3.372, 24.232], [2.21, 3.291, 18.935], [8.376, 8.527, 23.198], [9.889, 1.407, 24.519], [6.53, 6.956, 17.435], [10.18, 5.216, 21.114], [4.598, 1.327, 20.984], [7.373, 10.32, 23.195], [3.535, 5.026, 18.828], [9.909, 5.198, 24.572], [4.761, 3.585, 19.744], [5.39, 8.375, 22.414], [7.405, 6.813, 22.168], [2.01, 1.786, 20.94], [3.935, 6.75, 23.913], [4.301, 0.008, 23.099], [5.94, 5.297, 15.978], [0.028, 8.633, 20.242], [8.914, 5.345, 19.404], [7.141, 1.944, 21.53], [2.389, 5.121, 20.698], [0.681, 10.257, 24.125], [9.408, 0.626, 13.599], [7.66, 9.055, 21.095], [3.594, 4.331, 16.955], [0.921, 10.368, 13.002], [4.858, 7.821, 16.81], [7.053, 9.131, 17.688], [2.226, 0.017, 19.27], [7.872, 5.193, 17.639], [9.513, 8.48, 17.526], [2.415, 4.214, 14.434], [5.184, 7.361, 14.69], [2.453, 6.827, 18.607], [10.01, 9.346, 14.909], [7.143, 3.894, 16.396], [0.814, 7.314, 16.937], [0.041, 6.282, 18.815], [2.861, 8.188, 20.887], [5.745, 9.387, 13.921], [1.615, 10.498, 15.187], [3.584, 8.862, 18.407], [0.077, 3.614, 14.471], [3.931, 3.27, 15.406]]}, "structure_after_r2SCAN": {"cell_angstrom": [10.5, 10.5, 30.0], "elements": "O O Si Si Si O O O Si O O Si O O Si O Si O Si Si O O O O O Si O Si O O O O Si O Si Si O O Si O O O O Si O O O O O O Si O O Si O O O O O O Si O Si O Si Si O O O Si Si O O O O O O O Hf O O Hf O Hf O Hf Hf O Hf O Hf Hf O O Hf O O O Hf O O O O O O Hf O O Hf O O Hf O O Hf O Hf O Hf O Hf Hf Hf O Hf O Hf O O O Hf O O O O O O O O O Hf O O Hf Sm O O O O O O O O O Sm O O Ta Sm O O O Sm Sm Sm Ta", "tags": "1110001110011001101110100001111000000010001001111010111100111110101110002211112111212211122112112221222112211121111121111221221112121211221111121111111111111111111111", "positions_angstrom": [[5.358, 10.512, 11.317], [9.057, 2.996, 10.467], [0.974, 6.747, 11.325], [5.177, 0.056, 7.063], [10.236, 8.836, 7.448], [8.065, 0.122, 8.762], [0.739, 5.695, 15.058], [2.221, 10.46, 10.573], [7.664, 2.507, 11.223], [1.141, 4.42, 7.842], [4.697, 5.555, 5.882], [2.037, 5.8, 14.055], [7.182, 3.856, 12.029], [2.021, 5.082, 5.477], [1.091, 3.98, 6.276], [1.738, 8.139, 11.532], [4.865, 9.632, 12.569], [6.965, 6.523, 7.025], [9.144, 10.096, 9.851], [4.744, 4.835, 9.64], [1.247, 6.244, 9.802], [5.476, 10.496, 8.626], [8.16, 6.87, 9.412], [4.266, 1.364, 6.664], [8.49, 2.088, 7.033], [3.159, 6.142, 6.008], [2.283, 10.496, 5.692], [5.372, 0.931, 9.976], [1.498, 5.736, 12.488], [1.326, 2.449, 10.295], [5.155, 6.347, 10.119], [9.384, 10.019, 6.653], [2.674, 8.983, 6.206], [4.204, 9.258, 6.783], [2.622, 1.268, 6.676], [8.585, 3.684, 6.689], [8.774, 4.814, 7.87], [2.877, 6.382, 7.595], [2.412, 1.343, 9.784], [6.706, 0.15, 6.456], [2.934, 7.616, 5.324], [1.292, 8.655, 7.037], [9.996, 0.662, 10.668], [8.154, 0.487, 7.184], [1.854, 2.555, 6.097], [8.463, 9.087, 10.916], [3.189, 4.591, 9.385], [7.85, 1.334, 12.265], [4.931, 3.928, 10.953], [9.471, 7.399, 7.256], [5.634, 4.104, 12.393], [7.084, 4.106, 6.098], [7.228, 7.057, 11.78], [10.377, 2.213, 11.013], [6.575, 2.014, 10.086], [4.793, 8.072, 12.026], [10.009, 3.853, 5.843], [5.543, 4.683, 8.246], [3.273, 9.917, 12.905], [9.864, 6.898, 11.476], [8.491, 7.462, 10.867], [5.367, 5.702, 12.745], [1.939, 9.681, 11.941], [2.164, 1.002, 8.236], [5.656, 6.82, 11.557], [2.068, 5.464, 8.658], [10.488, 2.443, 12.602], [3.966, 1.752, 9.915], [5.076, 3.239, 13.599], [8.352, 6.4, 7.888], [6.032, 5.204, 6.772], [10.206, 9.215, 9.029], [9.491, 3.142, 22.972], [1.986, 10.003, 22.353], [9.785, 0.186, 19.135], [9.88, 3.302, 19.085], [7.278, 0.266, 19.198], [2.952, 7.037, 14.434], [3.428, 8.403, 22.801], [7.684, 4.302, 20.756], [8.573, 3.479, 15.06], [8.567, 8.997, 19.163], [10.07, 8.487, 24.616], [5.884, 3.518, 21.434], [2.016, 1.408, 24.278], [3.197, 1.367, 22.615], [6.572, 0.582, 17.269], [5.132, 5.49, 21.686], [8.536, 8.8, 15.924], [4.245, 3.185, 22.767], [8.803, 1.224, 22.767], [0.808, -0.164, 20.56], [7.779, 6.938, 19.249], [6.927, 4.559, 23.512], [6.058, 10.134, 21.554], [4.674, 0.493, 17.921], [9.882, 6.837, 22.73], [7.329, 7.55, 24.543], [6.053, 6.423, 23.591], [5.477, 8.898, 19.982], [9.996, 9.978, 22.476], [1.621, 3.359, 22.478], [2.097, 8.455, 24.431], [0.228, 1.37, 15.233], [3.105, 1.767, 15.379], [0.743, 6.729, 24.191], [1.84, 6.619, 22.493], [10.087, 1.628, 21.096], [6.162, 7.112, 20.596], [5.799, 2.34, 16.084], [2.009, 4.834, 24.501], [3.58, 1.523, 19.292], [7.648, 2.31, 17.782], [7.825, 0.157, 15.686], [8.593, 1.778, 19.592], [5.304, 6.133, 18.969], [8.836, 5.047, 22.732], [2.205, 8.93, 16.744], [1.006, 3.348, 20.455], [7.405, 7.239, 15.506], [1.347, 6.769, 20.386], [3.14, 4.98, 22.792], [0.628, 3.191, 24.172], [2.317, 3.116, 18.867], [8.499, 8.346, 23.138], [10.012, 1.226, 24.46], [6.619, 6.723, 17.352], [10.292, 5.027, 21.054], [4.733, 1.144, 20.929], [7.496, 10.14, 23.136], [3.641, 4.857, 18.797], [10.032, 5.017, 24.512], [4.879, 3.417, 19.7], [5.513, 8.195, 22.354], [7.529, 6.646, 22.117], [2.144, 1.631, 20.887], [4.058, 6.57, 23.853], [4.424, -0.173, 23.039], [6.032, 5.038, 15.857], [0.168, 8.447, 20.199], [9.011, 5.155, 19.337], [7.289, 1.758, 21.42], [2.502, 4.927, 20.648], [0.804, 10.076, 24.066], [9.301, 0.51, 13.69], [7.81, 8.879, 21.049], [3.724, 4.216, 16.916], [0.809, 10.222, 12.901], [4.934, 7.554, 16.76], [7.121, 8.913, 17.588], [2.353, -0.126, 19.242], [7.951, 4.968, 17.577], [9.581, 8.254, 17.516], [2.717, 4.309, 14.312], [5.191, 7.327, 14.595], [2.544, 6.61, 18.577], [10.176, 9.004, 14.917], [7.272, 3.663, 16.302], [0.948, 7.165, 16.819], [0.129, 6.094, 18.775], [2.999, 7.996, 20.827], [5.636, 9.487, 13.948], [1.802, 10.301, 15.068], [3.722, 8.66, 18.442], [0.324, 3.401, 14.558], [4.115, 3.241, 15.324]]}, "notes_on_the_results": {"known_limit": "Where our DFT code holds a lanthanide's 4f shell in the core, it uses pslibrary's PAW files with an added f projector. That projector was set by agreement with VASP, so a repeat in VASP isn't wholly independent. "}, "run_times": ["melt and quench of 2 cells with the learned potential PET-MAD, 64 runs (166 atoms): 3,091 to 5,809 s each on 4 vCPUs (AMD EPYC, Intel Xeon).", "r²SCAN relaxation in our DFT code, 128 runs (166 atoms): 147 to 1,119 s each on 16 vCPUs (AMD EPYC, Intel Xeon).", "HSE06 single point in our DFT code, 4 runs (166 atoms): 480 to 665 s each on 16 vCPUs (AMD EPYC)."]}